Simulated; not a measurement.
{"formula": "LaAg(SeO4)2", "space_group": "P-1", "property": "relaxed structure and formation energy", "method": {"name": "r²SCAN", "program": "dft", "known_error": "On oxides and halides in our tests, it missed measured formation enthalpies by 0.07 eV per atom and volumes by 1% on average. Its competing phases and elements may have used any of our builds. Put on one zero, their energies agreed within 0.13 meV per atom in nine of ten, but about one magnetic run in fifty ended in another state."}, "notes": ["A learned potential took the relaxation's first steps, and DFT finished it. No distortion of lower symmetry was looked for, except any that an order of spins or orbitals brings, so the crystal may be unstable against one.", "The hull is built from a list of measured and predicted phases of these elements, in the same method. Most of those were relaxed by a learned potential and then loosely by DFT, which in a few left the potential's cell as it was.", "In our tests the cohesive energies of 22 transition metals missed by 0.4 eV per atom on average, and a compound carries its elements' errors in proportion.", "A label such as Se1 counts that element's sites, in the structure's order.", "Our list of phases has no other structure of this formula, so none was compared.", "r²SCAN puts Cu's and Ag's filled d levels too high, so such a compound's gap is typically 0.8 to 1.5 eV too narrow, and can close."], "values": {"formation_energy_eV_per_atom": -1.398, "energy_above_hull_meV_per_atom": 0, "cohesive_energy_eV_per_atom": 4.28, "band_gap_eV": 2.88, "gap_is_direct": false, "least_direct_gap_eV": 3.09, "density_g_per_cm3": 5.03, "volume_Å3_per_atom": 14.66, "magnetic_order": "none", "dimensions_of_bonding": 3, "is_polar": false, "nearest_neighbours_Å": {"Se–O": 1.63, "La–O": 2.42, "Ag–O": 2.46}, "neighbours": {"Ag": "7 O (5 at 2.46 to 2.55 and 2 at 2.92 to 2.95 Å) [1 more O at 3.25 Å]", "La": "9 O at 2.42 to 2.82 Å", "Se1 and Se2": "4 O at 1.63 to 1.66 Å [SeO₄ tetrahedron, angles 102 to 116°]", "O1, O2, O3 and O5": "1 Se at 1.64 to 1.65 Å, 1 Ag at 2.46 to 2.53 Å and 1 La at 2.56 to 2.82 Å", "O4 and O8": "1 Se at 1.63 to 1.64 Å, 1 La at 2.42 to 2.51 Å and 1 Ag at 2.92 to 2.95 Å", "O6": "1 Se at 1.66 Å and 2 La at 2.59 and 2.65 Å", "O7": "1 Se at 1.65 Å, 1 La at 2.48 Å and 1 Ag at 2.55 Å"}, "lowest_mixture_of_other_formulas": [{"formula": "La2(SeO4)3", "space_group": "C2/c", "share_of_atoms": 0.708, "formation_energy_eV_per_atom": -1.741, "structure_is_by_analogy": true}, {"formula": "Ag2SeO4", "space_group": "Fddd", "share_of_atoms": 0.292, "formation_energy_eV_per_atom": -0.54, "structure_is_from": "the Materials Project"}], "energy_above_that_mixture_meV_per_atom": -7}, "structure": {"cell": {"a": 6.705, "b": 7.208, "c": 7.427, "alpha": 81.65, "beta": 82.15, "gamma": 89.17}, "sites": [["Ag", "2i", 0.0681, 0.1872, 0.2106], ["La", "2i", 0.355, 0.6953, 0.3039], ["Se", "2i", 0.1346, 0.3141, 0.7151], ["Se", "2i", 0.4302, 0.7863, 0.7905], ["O", "2i", 0.0011, 0.8513, 0.3443], ["O", "2i", 0.0323, 0.5183, 0.2567], ["O", "2i", 0.2551, 0.2413, 0.89], ["O", "2i", 0.2831, 0.805, 0.9829], ["O", "2i", 0.2866, 0.7874, 0.627], ["O", "2i", 0.3211, 0.388, 0.5493], ["O", "2i", 0.4065, 0.0391, 0.2641], ["O", "2i", 0.4408, 0.4075, 0.1813]], "relaxed_in": "r²SCAN", "before_relaxation": {"source": "a guess, made by putting other elements into another crystal's structure, and relaxing or resizing it with learned potentials", "space_group": "P-1", "cell": {"a": 6.719, "b": 7.199, "c": 7.454, "alpha": 80.92, "beta": 82.65, "gamma": 89.6}, "sites": [["Ag", "2i", 0.0656, 0.1922, 0.2098], ["La", "2i", 0.3524, 0.6946, 0.3038], ["Se", "2i", 0.1368, 0.3105, 0.7133], ["Se", "2i", 0.4318, 0.7838, 0.7901], ["O", "2i", 0.0023, 0.8578, 0.338], ["O", "2i", 0.0276, 0.5191, 0.2685], ["O", "2i", 0.2561, 0.2434, 0.8911], ["O", "2i", 0.2838, 0.8004, 0.9805], ["O", "2i", 0.289, 0.7818, 0.626], ["O", "2i", 0.3232, 0.3805, 0.5467], ["O", "2i", 0.4086, 0.0375, 0.2637], ["O", "2i", 0.4364, 0.4079, 0.1785]]}}, "notes_on_the_results": {"notes": ["Through its 7 O, Ag shares edges with 2 La and 2 Se, and corners with 3 La and 3 Se. Through its 9 O, La shares edges with 2 Ag, 1 La and 2 Se, and corners with 3 Ag and 5 Se. Through its 4 O, Se1 shares edges with 2 La, and corners with 3 Ag and 1 La. Through its 4 O, Se2 shares edges with 2 Ag, and corners with 4 La.", "The formation energy is relative to fcc Ag, double hcp La, trigonal Se and O₂ molecules.", "The relaxed crystal is itself among the listed phases, one built by analogy with a form of NaPrSe₂O₈.", "No moments survive from a start with parallel spins.", "The band gap is indirect, from the zone-boundary point k = (0.5, −0.5, 0) to Γ. The least direct gap lies at Γ. Here k is in the reciprocal axes of the conventional cell."]}, "run_times": {"relaxation_and_ground_state": ["The learned potential PET-MAD, first guess at the structure, which DFT may not use (24 atoms): 17 s on 4 vCPUs (AMD EPYC).", "r²SCAN single point, 2 runs (24 atoms): 13 s (36 k-points, spin-polarised) and 17 s (120 k-points) on 16 vCPUs (AMD EPYC).", "r²SCAN relaxation (24 atoms, 36 k-points, 7 steps): 22 s on 16 vCPUs (AMD EPYC).", "r²SCAN single point with band energies, 2 runs (24 atoms, 36 k-points): 9 s (bands at 29 k-points) and 29 s (bands at 131 k-points) on 16 vCPUs (AMD EPYC).", "Together these used 25 vCPU-minutes."]}}